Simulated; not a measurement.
{"formula": "IrSe2", "space_group": "Pnma", "property": "the gap in a hybrid made for molecules, with unscreened exchange at long range", "method": {"name": "a long-range corrected hybrid, starting from the crystal as relaxed in r²SCAN", "program": "dft", "settings": {"hybrid": "CAM-B3LYP"}, "run_in": "CAM-B3LYP", "as_run": ["The DFT code calculated the crystal as relaxed in r²SCAN, with no atom moved, in CAM-B3LYP, which has 19% exact exchange at short range and 65% at long range, with parameters fitted to molecules."], "in_general": "CAM-B3LYP (Yanai et al., 2004) and LC-ωPBE (Vydrov and Scuseria, 2006) lack a crystal's screening. Spin–orbit coupling and zero-point motion are left out. Allowing for those, in our tests CAM-B3LYP's gaps were 1 to 3 eV too wide in semiconductors and main-group oxides, and LC-ωPBE's 4 to 5, reaching 5 and 7 with partly filled d shells. CAM-B3LYP was within about 1 eV in alkali halides and alkaline-earth fluorides. The DFT code gives the levels and the moments. Our own scripts find the band edges, taking levels between the k-mesh's points from a like hybrid of shorter range."}, "notes": ["The DFT code calculated the crystal as relaxed in r²SCAN, with no atom moved, in CAM-B3LYP, which has 19% exact exchange at short range and 65% at long range, with parameters fitted to molecules."], "values": {"band_gap_by_CAM-B3LYP_in_eV": 3.15}, "structure": {"cell": {"a": 21.147, "b": 3.762, "c": 5.98}, "sites": [["Ir", "4c", 0.0764, 0.25, 0.0692], ["Ir", "4c", 0.3048, 0.25, 0.057], ["Se", "4c", 0.1223, 0.25, 0.4501], ["Se", "4c", 0.2617, 0.25, 0.6814], ["Se", "4c", 0.3614, 0.25, 0.4264], ["Se", "4c", 0.491, 0.25, 0.7236]], "relaxed_in": "r²SCAN", "starting_structure": "a measured one from the Crystallography Open Database"}, "notes_on_the_results": {"notes": ["Band gap (CAM-B3LYP): 3.15 eV, indirect, from a point near k = (0, 0.14, 0) to the zone-boundary point k = (0, 0.5, 0.5). The least direct gap is 3.43 eV, at a point near k = (0, 0, 0.14). r²SCAN's own gap is 0.24 eV, and its least direct gap is 0.63 eV. Here k is in the reciprocal axes of the conventional cell."]}, "run_times": {"this_calculation": ["CAM-B3LYP single point (24 atoms, 42 k-points): 4.4 min on 32 vCPUs (AMD EPYC).", "The DFT code, double-range-separated hybrid single point with band energies (24 atoms, 42 k-points, bands at 7 k-points): 8.9 min on 32 vCPUs (Intel Xeon).", "Together these used 7.1 vCPU-hours."]}}